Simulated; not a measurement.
{"formula": "ZrSe2", "space_group": "P6_3mc", "property": "piezoelectric response", "method": {"name": "r²SCAN+rVV10, from the Berry phases and stresses of strained cells, the Born charges and the vibrations at Γ, at 0 K, with the response to a field in r²SCAN", "program": "dft", "known_error": "In our tests of r²SCAN on three crystals like wurtzite, d₃₃ was 2 to 20% from the measured one, and a soft crystal's coefficients, or those whose electrons' and atoms' parts largely cancel, can be much further off."}, "notes": ["The coefficients are the independent ones of one domain, in Voigt's notation, with x along a and y in the plane of a and b. e is for a held strain, and d for a free crystal. Both change sign in the inverted crystal."], "caution": "Some of these results are doubtful; see the notes after them.", "structure": {"cell": {"a": 3.791, "c": 12.539}, "sites": [["Zr", "2b", "1/3", "2/3", 0], ["Se", "2a", 0, 0, 0.1252], ["Se", "2b", "1/3", "2/3", 0.3752]], "relaxed_in": "r²SCAN+rVV10", "starting_structure": "a calculated one from the Open Quantum Materials Database"}, "values": {"largest_longitudinal_e_C_per_m2": 0.06, "largest_longitudinal_d_pC_per_N": 3.5, "largest_shear_d_pC_per_N": 10.1, "size_of_hydrostatic_d_pC_per_N": 2.2, "largest_longitudinal_g_mV_m_per_N": 29.8, "largest_thickness_coupling_k2_percent": 0.2, "largest_shear_thickness_coupling_k2_percent": 0.1, "largest_clamped_film_e31f_C_per_m2": 0.1, "largest_harvesting_figure_GPa": 0.05, "e_C_per_m2": {"e15": -0.07, "e31": 0.05, "e33": 0.06}, "d_pC_per_N": {"d15": -10.1, "d31": 0.2, "d33": 1.7}, "elastic_constants_GPa": {"C11": 116, "C12": 25.1, "C13": 9.3, "C33": 35.2, "C44": 7.0}}, "ground_state": {"method": "r²SCAN+rVV10", "program": "dft", "energy_above_hull_meV_per_atom": 6, "magnetic_order": "none"}, "notes_on_the_results": {"notes": ["The longitudinal e is largest in size along c, at +0.06 C/m². Of that, +0.02 comes from the electrons with the atoms held, and +0.04 from the atoms' shifts.", "A plate's most nearly longitudinal thickness vibration has a coupling k² of up to 0.2%, with the plate's normal along c. Along it, the static permittivity with the cell held is 6.3, and the stiffness against stretching is 35 GPa. A shear thickness vibration's k² is up to 0.1%, with the normal along any direction normal to c. Its motion is along (x, y, z) = (0.00, 0.00, 1.00) if the normal lies along x, with an e of 0.07 C/m² in size and a stiffness at zero field of 7.0 GPa. The static permittivity along that normal is 54.7.", "In a film that its substrate holds in the plane, the transverse coefficient e₃₁,f, which is the charge on its faces for a stretch in the plane, is up to 0.10 C/m² in size, with the film's normal along any direction 60° from c. With that normal, e₃₁,f is +0.10 C/m² for a stretch along (x, y, z) = (−0.50, 0.00, 0.87) if the normal lies between x and z, against +0.03 for one across that. Of the +0.10, +0.01 comes from the electrons with the atoms held, and +0.09 from the atoms' shifts, to which the vibration at 148 cm⁻¹ (100% Se, by kinetic energy) gives +0.08. The harvesting figure e₃₁,f²/ε is under 0.1 GPa.", "In size, the largest longitudinal d is 3.5 pC/N, along any direction 58° from c. The largest voltage coefficient g of a plate with electrodes on its faces, which is d over the free crystal's permittivity, both along its normal, is 29.8 mV m/N, along c. The largest shear coefficient of any cut is 10.1 pC/N in size, with the field along any direction normal to c, and the shear in a plane that contains the field. The hydrostatic coefficient, which is the polarisation that an equal pressure on all sides gives, is 2.2 pC/N in size. For a field along the polar axis, in whichever sense gives the larger result, the least of the three principal strain coefficients is 0.2 pC/N. That is no further from zero than its error of 0.8 pC/N, so its sign isn't settled.", "No total e here reaches 0.1 C/m², and two programs' values can differ by 0.02 C/m², so e and the figures that follow from it are rough.", "The lowest vibration at Γ, at 19 cm⁻¹, is too near zero to tell whether the crystal would distort.", "The remaining notes are on the crystal's structure and ground state.", "The crystal's relaxation began in space group Cmc2_1 with 6 atoms in the primitive cell, and ended within 0.03 Å of the higher symmetry of space group P6_3mc.", "The crystal lies 6 meV per atom above another structure of this formula, one from the Materials Project in space group P-3m1.", "At its size, the gap in r²SCAN+rVV10 is typically 20 to 40% too narrow, by our tests, and can be under half the real one."]}, "run_times": {"this_property": ["r²SCAN+rVV10 finite-difference Γ-point phonons with their ground state (6 atoms, 144 k-points): 48 s on 16 vCPUs (AMD EPYC).", "r²SCAN DFPT permittivity and Born charges with their ground state (6 atoms, 144 k-points, 588-point k-mesh for the density and further k-points of its own for the field's response): 79 s on 16 vCPUs (AMD EPYC).", "r²SCAN+rVV10 single point with Berry-phase polarisation, 7 runs (6 atoms, 243 k-points): 18 to 27 s each on 4 vCPUs (AMD EPYC), summing to 2.7 min.", "Together these used 45 vCPU-minutes."]}}